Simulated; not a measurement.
{"formula": "RbAlTi3O8", "space_group": "Cm", "property": "orbital make-up of the electronic states", "method": {"name": "r²SCAN, with Löwdin's projections of the states", "program": "our DFT code", "known_error": "In our tests on 61 crystals, our DFT code and VASP agreed within 0.05 eV on a centre and 1 point on a share nine times in ten, but another choice of orbitals often changes a share by 10 to 60% of itself, and typically moves a centre by 0.1 eV, or by 0.3 for an early metal's d and 0.7 for a metal's p."}, "notes": ["Our DFT code projects the states on free atoms' orbitals, made orthogonal by Löwdin's method, and our own script averages over energy, so counts and shares are approximate.", "A shell's centre is the mean energy of the middle 80% of its filled states, over all its element's atoms, and its marks are the means around their 10% and 90% points. Its count includes its share of the bonds, so a formally empty shell has one too.", "What a shell has below the lowest energy that is counted, as in the 2s bands of N, O and F, is left out, so its count can be short.", "Energies are from the valence-band top, and states are counted down to −12 eV, or −17 for Rb 4p. A shell may have gaps between its marks, so its centre is a mean and needn't be a level. Weight in a distant band can pull a mark far out, and the centre too.", "The shares of the highest filled and the lowest empty state are means over any states that are degenerate with them. Those within 0.3 eV can differ, since a flatter band nearby can outweigh that state.", "The rest of the states lies in shells that aren't named, such as most elements' outer s, or in no orbital, as between the atoms. Most metals' empty p shells aren't projected on, so their neighbours' counts and shares take in part of that weight.", "These states are calculated without spin–orbit coupling, which would split Rb 4p.", "The remaining notes are on the crystal's structure and ground state.", "In a wide-gap oxide of Ti, V, Nb, Ta, Mo or W, the gap in r²SCAN is typically 0 to 15% below the measured edge of absorption, by our tests."], "structure": {"cell": {"a": 14.151, "b": 2.962, "c": 10.015, "beta": 134.81}, "sites": [["Rb", "2a", 0, 0, 0], ["Al", "2a", 0.1464, 0, 0.8112], ["Ti", "2a", 0.3352, 0, 0.4891], ["Ti", "2a", 0.6585, 0, 0.5168], ["Ti", "2a", 0.8345, 0, 0.164], ["O", "2a", 0.0359, 0, 0.3675], ["O", "2a", 0.292, 0, 0.6401], ["O", "2a", 0.3276, 0, 0.2872], ["O", "2a", 0.3372, 0, 0.0386], ["O", "2a", 0.6506, 0, 0.9427], ["O", "2a", 0.6593, 0, 0.7024], ["O", "2a", 0.7058, 0, 0.3624], ["O", "2a", 0.9607, 0, 0.6266]], "relaxed_in": "r²SCAN", "starting_structure": "a calculated one from the Materials Project"}, "values": {"filled_shells": {"Rb 4p": {"electrons_per_atom": 6.0, "centre_eV": -8.93, "lower_mark_eV": -10.0, "upper_mark_eV": -8.0}, "Al 3p": {"electrons_per_atom": 0.6, "centre_eV": -3.62, "lower_mark_eV": -4.7, "upper_mark_eV": -1.7}, "Ti 3d": {"electrons_per_atom": 1.9, "centre_eV": -3.22, "lower_mark_eV": -4.6, "upper_mark_eV": -1.3}, "O 2p": {"electrons_per_atom": 5.0, "centre_eV": -2.33, "lower_mark_eV": -4.4, "upper_mark_eV": -0.6}}, "shares_within_0.3_eV_of_the_valence_band_top_percent": {"O 2p": 96, "Ti 3d": 2, "the rest": 2}, "shares_within_0.3_eV_of_the_conduction_band_bottom_percent": {"Ti 3d": 86, "O 2p": 11, "the rest": 3}, "shares_of_the_highest_filled_state_percent": {"O 2p": 98, "Ti 3d": 1, "the rest": 1}, "shares_of_the_lowest_empty_state_percent": {"Ti 3d": 89, "O 2p": 8, "the rest": 3}}, "ground_state": {"method": "r²SCAN", "program": "our DFT code", "energy_above_hull_meV_per_atom": 21, "magnetic_order": "none"}, "notes_on_the_results": {"notes": ["The highest energy at which Rb 4p holds most of the states is −7.46 eV, and the next band begins 1.85 eV above that.", "The remaining notes are on the crystal's structure and ground state.", "The crystal's relaxation began in space group P1 with 13 atoms in the primitive cell, and ended within 0.03 Å of the higher symmetry of space group Cm."]}, "run_times": {"this_property": ["Our DFT code, r²SCAN single point with density of states (13 atoms, 144 k-points, 1,280-point k-mesh for the density of states): 67 s on 16 vCPUs (Intel Xeon)."]}}